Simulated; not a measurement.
{"formula": "Y2NiSe", "space_group": "Cmcm", "property": "electric field gradients and quadrupole couplings", "method": {"name": "r²SCAN", "program": "our DFT code", "known_error": "In our tests on 74 crystals, 83 quadrupole couplings of various elements lay typically 10% from the measured ones, and within 25% four times in five, though small ones can be far off."}, "notes": ["The gradients are for atoms at rest. Vzz is the tensor's principal value of largest size. A coupling is the size of eQVzz/h, for the isotope's tabulated quadrupole moment Q (Stone, IAEA, INDC(NDS)-0833, 2021). A site's number counts its element's sites in the structure's order.", "The gradient at Ni is less sure than the known error says. In our repeats of gradients over 0.3 × 10²¹ V/m² that passed our other checks, our DFT code's and VASP's sizes differed by over a quarter at 17 of 48 sites of Ni and 12 of 44 of Ir, against 4% of all others."], "caution": "Some of these results are doubtful; see the notes after them.", "structure": {"cell": {"a": 3.909, "b": 22.059, "c": 4.128}, "sites": [["Y", "4c", 0, 0.0615, 0.25], ["Y", "4c", 0, 0.3264, 0.25], ["Ni", "4c", 0, 0.4654, 0.25], ["Se", "4c", 0, 0.1931, 0.25]], "relaxed_in": "r²SCAN", "starting_structure": "a calculated one from the Alexandria database"}, "values": {"sites": {"Y1": {"Vzz_1e21_V_per_m2": 3.72, "asymmetry": 0.77}, "Y2": {"Vzz_1e21_V_per_m2": -1.03, "asymmetry": 0.35}, "Ni": {"Vzz_1e21_V_per_m2": 2.7, "asymmetry": 0.63, "Vzz_axis": "along a", "isotope": "61Ni", "quadrupole_coupling_size_MHz": 10.6, "highest_NQR_line_MHz": 5.64}, "Se": {"Vzz_1e21_V_per_m2": 1.55, "asymmetry": 0.24}}}, "ground_state": {"method": "r²SCAN", "program": "our DFT code", "energy_above_hull_meV_per_atom": 46, "magnetic_order": "none"}, "notes_on_the_results": {"notes": ["By Löwdin's projections, Ni's d orbitals hold 8.89 electrons, and dxy + dx²−y² − (dxz + dyz)/2 − dz² is −0.03, with z along the axis of Vzz. These counts move charge from anions to cations, so they compare only between sites with like neighbours, and to about 0.03 electron. A positive imbalance makes Vzz more positive, but uneven p orbitals, which aren't counted, often outweigh it.", "At Y1, Y2 and Se, a coarser mesh of k-points may change the gradient by up to a quarter, or by 0.04 × 10²¹ V/m² where it is small."]}, "run_times": {"this_property": ["Our DFT code, r²SCAN single point with electric field gradients, 2 runs (8 atoms): 18 s (1,404 k-points) and 24 s (2,520 k-points) on 16 vCPUs (AMD EPYC).", "Our DFT code, r²SCAN single point (8 atoms, 560 k-points): 46 s on 4 vCPUs (AMD EPYC).", "Together these used 14 vCPU-minutes."]}}